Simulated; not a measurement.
{"formula": "Ag2ZnGeS4", "space_group": "I-4", "property": "Seebeck coefficient against doping and temperature", "of": {"carriers": "holes"}, "method": {"name": "Boltzmann equation at a constant relaxation time, on r²SCAN's bands with spin–orbit coupling", "program": "The DFT code and BoltzTraP2 26.3.1"}, "notes": ["BoltzTraP2 interpolated the bands from 244 k-points that symmetry leaves distinct, and misses further points near the edges by about 2 meV.", "Each mass is that of one parabolic band with as many holes and the same conductivity or Seebeck coefficient.", "The values without an axis are for grains of all orientations side by side.", "While one sign of carrier conducts, the coefficient depends on how the relaxation time changes with energy, and not on its length. The second set of values has scattering in proportion to the density of states, which in doped crystals missed measurements by more, nearly always falling short, and sometimes had the wrong sign.", "Doping only moves the Fermi level in the static crystal's bands, which is crude at 10²¹ per cm³. Phonon drag and polarons are left out, and whether the crystal can be so doped or so heated isn't calculated.", "The remaining notes are on the crystal's structure and ground state.", "r²SCAN puts Cu's and Ag's filled d levels too high, so such a compound's gap is typically 0.6 to 1.1 eV too narrow, and can close."], "caution": "Some of these results are doubtful; see the notes after them.", "structure": {"cell": {"a": 5.743, "c": 10.414}, "sites": [["Ag", "2a", 0, 0, 0], ["Ag", "2c", 0, 0.5, 0.25], ["Zn", "2b", 0, 0, 0.5], ["Ge", "2d", 0, 0.5, 0.75], ["S", "8g", 0.2101, 0.2598, 0.6275]], "relaxed_in": "r²SCAN", "starting_structure": "a calculated one from the Materials Project"}, "values": {"net_doping_per_cm3": [1e+18, 1e+19, 1e+20, 1e+21], "seebeck_coefficient_microvolt_per_K": {"300 K": [608, 414, 242, 113], "600 K": [743, 545, 350, 169], "900 K": [788, 592, 394, 200]}, "seebeck_coefficient_with_scattering_by_density_of_states_microvolt_per_K": {"300 K": [460, 266, 104, 36], "600 K": [619, 421, 233, 95], "900 K": [630, 506, 312, 143]}, "seebeck_coefficient_by_axis_microvolt_per_K": {"a": {"300 K": [637, 441, 260, 118], "600 K": [754, 556, 360, 174], "900 K": [795, 598, 400, 205]}, "c": {"300 K": [564, 371, 209, 99], "600 K": [717, 520, 326, 154], "900 K": [771, 574, 377, 187]}}, "conductivity_over_relaxation_time_1e18_per_ohm_m_s": {"300 K": [0.025, 0.25, 2.3, 19], "600 K": [0.018, 0.18, 1.8, 15], "900 K": [0.014, 0.14, 1.4, 13]}, "conductivity_over_relaxation_time_by_axis_1e18_per_ohm_m_s": {"a": {"300 K": [0.023, 0.23, 2.3, 20], "600 K": [0.019, 0.19, 1.9, 17], "900 K": [0.016, 0.16, 1.5, 14]}, "c": {"300 K": [0.03, 0.29, 2.4, 16], "600 K": [0.016, 0.16, 1.5, 12], "900 K": [0.012, 0.12, 1.1, 9.9]}}, "undoped_seebeck_coefficient_microvolt_per_K": {"900 K": -615}, "undoped_seebeck_coefficient_with_scattering_by_density_of_states_microvolt_per_K": {"900 K": -769}, "undoped_seebeck_coefficient_by_axis_microvolt_per_K": {"a": {"900 K": -594}, "c": {"900 K": -657}}, "undoped_conductivity_over_relaxation_time_1e18_per_ohm_m_s": {"900 K": 0.0012}, "undoped_conductivity_over_relaxation_time_by_axis_1e18_per_ohm_m_s": {"a": {"900 K": 0.0012}, "c": {"900 K": 0.0012}}, "undoped_carriers_of_each_sign_per_cm3": {"900 K": 9000000000000000.0}, "fermi_level_below_the_valence_band_top_eV": {"300 K": [-0.1, -0.04, 0.03, 0.12], "600 K": [-0.3, -0.18, -0.05, 0.08], "900 K": [-0.52, -0.34, -0.16, 0.04]}, "conductivity_mass_in_electron_masses": {"300 K": [1.1, 1.1, 1.2, 1.5], "600 K": [1.6, 1.6, 1.6, 1.8], "900 K": [2.0, 2.0, 2.0, 2.2]}, "seebeck_mass_in_electron_masses": {"300 K": [2.4, 2.5, 3.0, 4.2], "600 K": [3.5, 3.5, 3.5, 3.6], "900 K": [3.3, 3.3, 3.3, 3.2]}, "highest_power_factor_over_relaxation_time_1e10_W_per_m_K2_s": {"300 K": 24, "600 K": 44, "900 K": 52}, "doping_at_that_power_factor_per_cm3": {"300 K": 9e+20, "600 K": 1e+21, "900 K": 1e+21}, "seebeck_coefficient_at_that_power_factor_microvolt_per_K": {"300 K": 121, "600 K": 172, "900 K": 200}, "gap_of_these_bands_eV": 1.44}, "ground_state": {"method": "r²SCAN", "program": "dft", "energy_above_hull_meV_per_atom": 0, "magnetic_order": "none"}, "notes_on_the_results": {"notes": ["The bands have a gap of 1.44 eV, against a gap of 1.45 eV without spin–orbit coupling.", "Within 0.3 eV of their top, the valence bands have maxima at Γ (one valley), at a point near k = (0.58, 0.03, 0) (4 valleys, with one spin, 0.12 eV lower), at a point near k = (0.58, 0.03, 0) (4 valleys, with one spin, 0.14 eV lower), at Γ (one valley, 0.22 eV lower) and further off at other points. Here k is in the reciprocal axes of the conventional cell. Valleys with a barrier of under 15 meV between them count as one. Where the coupling parts the spins, a valley that is named for a point may lie beside it.", "At 900 K and light doping, the undoped crystal's own electrons and holes shrink the second set's values, which then hang on the gap.", "The undoped values hang on the gap, and the coefficient above all on the assumption that electrons and holes have the same relaxation time. At 900 K they hold only for a perfect crystal, since a real one's defects can outnumber so few carriers. At 900 K the coefficient can be tens of μV/K off, since the sums count no state over 18 kT from the Fermi level. At 300 and 600 K the gap is too wide for the sums to give them.", "The highest power factor is sought among the dopings of 10¹⁷ to 10²¹ per cm³ that give the coefficient the carriers' own sign, and leave the Fermi level within 0.5 eV of the gap. At 900 K it is still rising at one of those limits."], "on_the_method": {"known_error": "In our only tests with gaps over 1 eV in r²SCAN, on three oxides and TiCoSb, whose gaps reach 2.2 eV, it fell short of all 14 measured coefficients, typically by a third."}}, "run_times": {"this_property": ["r²SCAN+SOC single point with band energies, 3 runs (8 atoms, 4×4×4 k-mesh): from 15 s (bands at 39 k-points) to 31 s (bands at 119 k-points) on 16 vCPUs (AMD EPYC), summing to 73 s.", "r²SCAN+SOC single point with band energies (8 atoms, 4×4×4 k-mesh, bands at 3 k-points): 19 s on 4 vCPUs (AMD EPYC).", "BoltzTraP2, band interpolation and Boltzmann transport (8 atoms, 12 bands, 244 irreducible k-points): 14 s on 4 vCPUs (AMD EPYC).", "BoltzTraP2, band interpolation and search for valleys (8 atoms, 12 bands, 244 irreducible k-points): 12 s on 4 vCPUs (AMD EPYC).", "Together these used 22 vCPU-minutes."]}}